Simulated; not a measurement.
{"formula": "C4H4BrCsN2O3", "space_group": "P2_1/c", "property": "surface energy and band edges", "of": {"face": "(0 0 1)", "termination": "H, with O at 0.82 Å beneath it as cut"}, "method": {"name": "r²SCAN+rVV10 on a slab, with HSE06 for the band edges that are marked so", "program": "dft", "known_error": "In our tests on ten faces, ionisation energies were on average 0.4 eV off in HSE06 and 0.8 in r²SCAN, and up to 1.1 and 1.7 too low (MgO), and seven faces' affinities 0.3 and 0.4 eV off on average, and up to 0.9 and 1.2; the surface energy is untested."}, "notes": ["The band edges are the crystal's own, and leave out the face's states in the gap.", "The cut isn't flat, but goes round some atoms.", "The cut breaks 2.5 Cs–Br (3.63 Å) and 2.5 Cs–O (3.13 Å) bonds per nm², for the two new faces together.", "The slab is bare and stoichiometric. A learned potential (PET-OMat) chose its cut and starting positions, from which r²SCAN+rVV10 relaxed it, with its middle held. A reconstruction may have been missed.", "The remaining notes are on the crystal's structure and ground state.", "The gap in r²SCAN+rVV10 is typically 20 to 30% too narrow, by our tests."], "values": {"surface_energy_J_per_m2": 0.19, "ionisation_energy_eV": 5.87, "electron_affinity_eV": 2.34, "ionisation_energy_hse06_eV": 6.34, "electron_affinity_hse06_eV": 1.93, "gap_at_face_eV": 3.31, "filled_surface_states_above_valence_top_eV": 0.22, "tensile_surface_stress_averaged_over_directions_N_per_m": 0.0, "outer_atoms_move_out_from_slab_middle_A": {"H": 0.07}}, "structure": {"cell": {"a": 8.974, "b": 9.06, "c": 13.546, "beta": 131.85}, "sites": [["Cs", "4e", 0.1399, 0.1088, 0.3651], ["C", "4e", 0.233, 0.6356, 0.6608], ["C", "4e", 0.3432, 0.7296, 0.1762], ["C", "4e", 0.3399, 0.5116, 0.5573], ["C", "4e", 0.3995, 0.7234, 0.0943], ["O", "4e", 0.1416, 0.6288, 0.6981], ["O", "4e", 0.3641, 0.1045, 0.0226], ["O", "4e", 0.4548, 0.6109, 0.0779], ["N", "4e", 0.2517, 0.5135, 0.6095], ["N", "4e", 0.3962, 0.6444, 0.5429], ["H", "4e", 0.2002, 0.0871, 0.1128], ["H", "4e", 0.2641, 0.6289, 0.1621], ["H", "4e", 0.4861, 0.7313, 0.2799], ["H", "4e", 0.4683, 0.6382, 0.5079], ["Br", "4e", 0.126, 0.1801, 0.6315]], "relaxed_in": "r²SCAN+rVV10", "starting_structure": "a measured one from the Crystallography Open Database", "slab": {"atoms": 180, "thickness_A": 30.3, "surface_cell": {"a": 9.06, "b": 8.97, "gamma": 90.0}}}, "ground_state": {"method": "r²SCAN+rVV10", "program": "dft", "energy_above_hull_meV_per_atom": 86, "magnetic_order": "none"}, "notes_on_the_results": {"notes": ["Another cut of this face gives 0.26 J/m²."]}, "run_times": {"this_property": ["The learned potential PET-OMat, first guess at the structure, which DFT may not use (60 atoms): 20 s on 4 vCPUs (Intel Xeon).", "The learned potential PET-OMat, screening and relaxations of candidate slabs, 5 runs: from 11 s (at most 128 atoms) to 23 min (at most 200 atoms, 6 faces) on 16 vCPUs (AMD EPYC), summing to 63 min.", "r²SCAN+rVV10 relaxation in a fixed cell, 10 runs (cell with vacuum): from 57 s (120 atoms, 4 k-points, 8 steps) to 4.3 min (180 atoms, 2 k-points, 18 steps) on 16 vCPUs, summing to 17 min.", "r²SCAN+rVV10 single point, 18 runs: from 9 s (60 atoms, 3×3×3 k-mesh) to 6.4 min (300 atoms, 4 k-points, cell with vacuum) on 16 vCPUs, summing to 20 min.", "r²SCAN+rVV10 single point with band energies, 6 runs: from 8 s (60 atoms, 8 k-points, bands at 1 k-point) to 9.5 min (300 atoms, 4 k-points, bands at 14 k-points, cell with vacuum) on 16 vCPUs, summing to 21 min.", "HSE06 single point with band energies (60 atoms, 8 k-points, bands at 1 k-point): 30 s on 32 vCPUs (Intel Xeon).", "HSE06 single point, 5 runs (cell with vacuum): from 69 s (120 atoms, 2 k-points) to 2.2 min (120 atoms, 4 k-points) on 16 vCPUs, summing to 8.3 min.", "Together these used 35 vCPU-hours.", "These runs were for 5 cuts of its faces together."]}}